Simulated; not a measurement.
{"formula": "Sc3In2Ga", "space_group": "P4/mmm", "property": "magnetic moments under pressure", "method": {"name": "r²SCAN, from cells of slightly less and more volume with the shape and atoms relaxed, at 0 K", "program": "dft", "known_error": "In our tests of r²SCAN on three strongly magnetic metals, the net moment's fall with pressure was within 12% of the measured one in two of them, but three times too small in YFe₂, and in 29 crystals whose d ln m/d ln V was 1 or more, another meta-GGA found no magnetic order in half, and typically differed by a factor of two in the rest."}, "notes": ["The remaining notes are on the crystal's structure and ground state.", "r²SCAN can give a metal moments that are too large, or that the real one lacks, and can choose the wrong order."], "caution": "The crystal's structure or ground state is in some doubt; see the notes after the results.", "structure": {"cell": {"a": 3.157, "c": 12.664}, "sites": [["Sc", "1a", 0, 0, 0], ["Sc", "2g", 0, 0, 0.3504], ["In", "2h", 0.5, 0.5, 0.1738], ["Ga", "1d", 0.5, 0.5, 0.5]], "relaxed_in": "r²SCAN", "starting_structure": "a calculated one from the Alexandria database"}, "values": {"log_moment_slope_with_log_volume": 0.49, "hydrostatic_bulk_modulus_GPa": 75.0}, "ground_state": {"method": "r²SCAN", "program": "dft", "energy_above_hull_meV_per_atom": 19, "magnetic_order": "antiferromagnetic", "kind_of_order_is_decided_in_this_method": false}, "notes_on_the_results": {"notes": ["With 2% less and more volume (steps of 0.02 in ln V), and the shape and atoms relaxed, in the same magnetic order, the pressure changes by +1.57 and −1.43 GPa, which is a bulk modulus of 75.0 GPa. Each 1% of volume changes a by 0.36% and c by 0.29%.", "The integral of the spin density's size, which is 0.25 μB per atom, changes by −1.02% when squeezed and by +0.94% when stretched, so d ln m/d ln V is 0.49.", "The remaining notes are on the crystal's structure and ground state.", "The magnetic order is undecided, since the lowest states are too close to rank with confidence."]}, "run_times": {"this_property": ["r²SCAN relaxation in a fixed cell, 5 runs (12 atoms, 338 k-points, spin-polarised): from 17 s (1 step) to 31 s (3 steps) on 16 vCPUs (AMD EPYC), summing to 1.9 min."]}}